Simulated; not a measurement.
{"material": "monolayer WSe₂ on Mg(0001)", "family": "contacts to monolayer semiconductors", "design": {"channel": "WSe2", "contact": "Mg", "face": null}, "system": "monolayer WSe₂ on Mg(0001)", "channel": "WSe₂", "contact": "Mg", "contact_structure": "hcp", "contact_face": "(0001)", "method": "One unstrained sheet on a slab of the contact, relaxed in r²SCAN+rVV10 by our DFT code, with 0.1 eV of Gaussian smearing, from a structure that the learned potential PET-MAD had chosen and relaxed. The free sheet's HSE06 band edges, with spin–orbit shifts from r²SCAN in VASP, are placed by the electrostatic potential at the sheet's innermost atoms. The values are the cells' weighted mean.", "check_against_measurements": {"summary": "Against published spectra of 18 monolayers on clean conductors (such as those of Bruix et al.), hole barriers were 0.20 eV off (root mean square, and 0.64 at worst), and the change from one channel to another 0.13 eV off, while three monolayer transistors' electron barriers (Xing et al. and Liu et al.) were 0.16 to 0.63 eV under the calculated ones. The change from one contact to another is much less sure: in those spectra it was 0.23 eV off, no better than predicting no change (0.20), and in devices, mostly of thicker flakes that were calculated as one sheet, it was 0.34 eV off against 0.42, a gain that rests on one laboratory's series, with only 5 of 14 large calculated changes measured at half their size or more. One more measured contact gave no result, as its relaxation didn't settle. A later comparison, with one spectrum each of MoSSe, WSSe, PtTe₂, phosphorene, arsenene and PbI₂ (such as that of Sakano et al.), was worse: their hole barriers were 0.38 eV off (0.73 for phosphorene), and a change of channel 0.41 eV, against 0.73 for predicting none. Beyond those, only the dichalcogenides of Mo and W, PtSe₂, InSe and GaSe were compared. The other properties, the metallic compounds and most of the other contacts weren't.", "properties": {"electron barrier": {"bar": "missed, with an error of 0.23 eV in a change of contact in spectra, against 0.20 for predicting no change, though it met the bar in devices and, over all the spectra, for a change of channel", "least_change_taken_as_resolved": "0.45 eV"}, "hole barrier": {"bar": "missed, with an error of 0.23 eV in a change of contact in spectra, against 0.20 for predicting no change, though it met the bar in devices and, over all the spectra, for a change of channel", "least_change_taken_as_resolved": "0.45 eV"}}, "failed": {"a barrier's change between two contacts, against spectra": "an error in a change of 0.23 eV, against a bar of 0.40 and 0.20 for predicting no change, though it beat that against devices"}}, "limits": "This is an ideal, clean and static contact to an undoped sheet, unlike a metal that is evaporated straight onto one. The free sheet's edges are moved rigidly, which leaves out the contact's screening of the gap and the mixing of their states. Barriers read from transistors can be far lower. Only pure Fe, Co and Ni have spin, and no charge density wave is looked for, though a contact's free top layer can relax into one. The sheet can shift one thin slab's work function by up to about 0.3 eV.", "definitions": "The electron barrier is the sheet's conduction edge less the Fermi level, and the hole barrier the Fermi level less its valence edge. The spacing is between the two facing planes of atoms. The work of separation parts the two without letting either relax.", "free_sheet": {"structure": "2H", "lattice_A": [3.299, 3.299], "ionisation_energy_eV": 5.229, "electron_affinity_eV": 3.48}, "values": {"electron_barrier_eV": 0.635, "hole_barrier_eV": 1.114, "work_function_of_slab_underside_eV": 3.945, "vacuum_level_change_on_adding_sheet_eV": 0.202, "rigid_work_of_separation_J_per_m2": 0.335, "spacing_between_outer_planes_A": 3.153}, "cells": [{"contact_thickness": "4 planes", "contact_strains": [-0.0014, -0.0014], "area_A2": 113.09, "weight": 0.5, "values": {"electron_barrier_eV": 0.627, "hole_barrier_eV": 1.123, "work_function_of_slab_underside_eV": 3.955, "vacuum_level_change_on_adding_sheet_eV": 0.183, "rigid_work_of_separation_J_per_m2": 0.331, "spacing_between_outer_planes_A": 3.166}, "largest_force_eV_per_A": 0.008, "structure_from_learned_potential": {"cell_A": [[0.0, 11.427, 0.0], [-9.896, -5.714, 0.0], [0.0, 0.0, 27.987]], "symbols": ["W", "Se", "Se", "W", "Se", "Se", "W", "Se", "Se", "W", "Se", "Se", "W", "Se", "Se", "W", "Se", "Se", "W", "Se", "Se", "W", "Se", "Se", "W", "Se", "Se", "W", "Se", "Se", "W", "Se", "Se", "W", "Se", "Se", "Mg", "Mg", "Mg", "Mg", "Mg", "Mg", "Mg", "Mg", "Mg", "Mg", "Mg", "Mg", "Mg", "Mg", "Mg", "Mg", "Mg", "Mg", "Mg", "Mg", "Mg", "Mg", "Mg", "Mg", "Mg", "Mg", "Mg", "Mg", "Mg", "Mg", "Mg", "Mg", "Mg", "Mg", "Mg", "Mg", "Mg", "Mg", "Mg", "Mg", "Mg", "Mg", "Mg", "Mg", "Mg", "Mg", "Mg", "Mg", "Mg", "Mg", "Mg", "Mg"], "positions_A": [[-14.683, 1.262, 19.301], [-14.685, 3.162, 20.979], [-14.686, 3.175, 17.646], [-11.383, 1.264, 19.306], [-11.389, 3.165, 20.982], [-11.39, 3.17, 17.655], [-13.04, 4.123, 19.309], [-13.033, 6.025, 20.985], [-13.031, 6.033, 17.66], [-14.681, 6.982, 19.31], [-14.676, 8.884, 20.98], [-14.676, 8.882, 17.647], [-9.738, 4.116, 19.311], [-9.731, 6.02, 20.987], [-9.734, 6.018, 17.662], [-11.38, 6.978, 19.313], [-11.379, 8.884, 20.982], [-11.369, 8.88, 17.657], [-13.027, 9.838, 19.305], [-13.033, 11.74, 20.975], [-13.026, 11.74, 17.644], [-6.434, 4.113, 19.305], [-6.429, 6.016, 20.977], [-6.438, 6.012, 17.648], [-8.081, 6.969, 19.31], [-8.08, 8.875, 20.982], [-8.075, 8.874, 17.652], [-9.726, 9.833, 19.309], [-9.734, 11.737, 20.981], [-9.726, 11.732, 17.648], [-6.435, 9.834, 19.308], [-6.433, 11.737, 20.982], [-6.433, 11.745, 17.651], [-8.085, 12.689, 19.31], [-8.083, 14.592, 20.982], [-8.095, 14.586, 17.651], [0.014, 0.037, 14.822], [-0.825, 3.083, 14.825], [-3.052, 0.834, 14.821], [-5.307, -1.344, 14.812], [-7.64, -3.445, 14.819], [-1.529, 6.142, 14.798], [-3.86, 3.926, 14.812], [-6.095, 1.726, 14.8], [-8.404, -0.416, 14.791], [-2.214, 9.207, 14.823], [-4.55, 7.043, 14.79], [-6.846, 4.901, 14.814], [-9.08, 2.67, 14.813], [-1.776, -0.44, 12.226], [-2.538, 2.637, 12.226], [-4.821, 0.44, 12.226], [-7.105, -1.758, 12.226], [-9.389, -3.956, 12.226], [-3.299, 5.714, 12.226], [-5.582, 3.516, 12.226], [-7.866, 1.318, 12.226], [-0.254, 4.835, 12.226], [-4.06, 8.79, 12.226], [-6.344, 6.593, 12.226], [-8.628, 4.395, 12.226], [-1.015, 7.911, 12.226], [0.0, 0.0, 9.622], [-0.761, 3.077, 9.622], [-3.045, 0.879, 9.622], [-5.329, -1.318, 9.622], [-7.612, -3.516, 9.622], [-1.522, 6.153, 9.622], [-3.806, 3.956, 9.622], [-6.09, 1.758, 9.622], [-8.374, -0.44, 9.622], [-2.284, 9.23, 9.622], [-4.568, 7.032, 9.622], [-6.851, 4.835, 9.622], [-9.135, 2.637, 9.622], [-1.776, -0.44, 7.0], [-2.538, 2.637, 7.0], [-4.821, 0.44, 7.0], [-7.105, -1.758, 7.0], [-9.389, -3.956, 7.0], [-3.299, 5.714, 7.0], [-5.582, 3.516, 7.0], [-7.866, 1.318, 7.0], [-0.254, 4.835, 7.0], [-4.06, 8.79, 7.0], [-6.344, 6.593, 7.0], [-8.628, 4.395, 7.0], [-1.015, 7.911, 7.0]]}, "structure_after_dft": {"cell_A": [[0.0, 11.427, 0.0], [-9.896, -5.714, 0.0], [0.0, 0.0, 27.987]], "symbols": ["W", "Se", "Se", "W", "Se", "Se", "W", "Se", "Se", "W", "Se", "Se", "W", "Se", "Se", "W", "Se", "Se", "W", "Se", "Se", "W", "Se", "Se", "W", "Se", "Se", "W", "Se", "Se", "W", "Se", "Se", "W", "Se", "Se", "Mg", "Mg", "Mg", "Mg", "Mg", "Mg", "Mg", "Mg", "Mg", "Mg", "Mg", "Mg", "Mg", "Mg", "Mg", "Mg", "Mg", "Mg", "Mg", "Mg", "Mg", "Mg", "Mg", "Mg", "Mg", "Mg", "Mg", "Mg", "Mg", "Mg", "Mg", "Mg", "Mg", "Mg", "Mg", "Mg", "Mg", "Mg", "Mg", "Mg", "Mg", "Mg", "Mg", "Mg", "Mg", "Mg", "Mg", "Mg", "Mg", "Mg", "Mg", "Mg"], "positions_A": [[-14.681, 1.263, 19.522], [-14.679, 3.167, 21.189], [-14.685, 3.175, 17.849], [-11.381, 1.265, 19.525], [-11.386, 3.169, 21.188], [-11.389, 3.17, 17.846], [-13.034, 4.125, 19.522], [-13.028, 6.028, 21.188], [-13.032, 6.034, 17.845], [-14.678, 6.981, 19.527], [-14.676, 8.886, 21.19], [-14.677, 8.883, 17.849], [-9.736, 4.117, 19.524], [-9.732, 6.022, 21.187], [-9.733, 6.018, 17.844], [-11.378, 6.978, 19.521], [-11.378, 8.881, 21.188], [-11.368, 8.883, 17.845], [-13.025, 9.835, 19.522], [-13.031, 11.739, 21.188], [-13.026, 11.74, 17.849], [-6.434, 4.117, 19.525], [-6.432, 6.022, 21.188], [-6.435, 6.016, 17.848], [-8.082, 6.972, 19.523], [-8.08, 8.876, 21.191], [-8.076, 8.877, 17.849], [-9.726, 9.832, 19.527], [-9.734, 11.737, 21.193], [-9.726, 11.737, 17.852], [-6.433, 9.835, 19.528], [-6.43, 11.739, 21.195], [-6.434, 11.743, 17.853], [-8.083, 12.69, 19.532], [-8.085, 14.596, 21.192], [-8.089, 14.587, 17.85], [0.013, 0.024, 14.752], [-0.804, 3.081, 14.726], [-3.053, 0.842, 14.74], [-5.316, -1.339, 14.665], [-7.626, -3.476, 14.684], [-1.526, 6.143, 14.649], [-3.839, 3.935, 14.661], [-6.094, 1.74, 14.658], [-8.388, -0.43, 14.655], [-2.24, 9.209, 14.706], [-4.557, 7.033, 14.631], [-6.847, 4.87, 14.665], [-9.102, 2.652, 14.679], [-1.776, -0.44, 12.06], [-2.538, 2.637, 12.06], [-4.821, 0.44, 12.06], [-7.105, -1.758, 12.06], [-9.389, -3.956, 12.06], [-3.299, 5.714, 12.06], [-5.582, 3.516, 12.06], [-7.866, 1.318, 12.06], [-0.254, 4.835, 12.06], [-4.06, 8.79, 12.06], [-6.344, 6.593, 12.06], [-8.628, 4.395, 12.06], [-1.015, 7.911, 12.06], [0.0, 0.0, 9.487], [-0.761, 3.077, 9.487], [-3.045, 0.879, 9.487], [-5.329, -1.318, 9.487], [-7.612, -3.516, 9.487], [-1.522, 6.153, 9.487], [-3.806, 3.956, 9.487], [-6.09, 1.758, 9.487], [-8.374, -0.44, 9.487], [-2.284, 9.23, 9.487], [-4.568, 7.032, 9.487], [-6.851, 4.835, 9.487], [-9.135, 2.637, 9.487], [-1.776, -0.44, 6.87], [-2.538, 2.637, 6.87], [-4.821, 0.44, 6.87], [-7.105, -1.758, 6.87], [-9.389, -3.956, 6.87], [-3.299, 5.714, 6.87], [-5.582, 3.516, 6.87], [-7.866, 1.318, 6.87], [-0.254, 4.835, 6.87], [-4.06, 8.79, 6.87], [-6.344, 6.593, 6.87], [-8.628, 4.395, 6.87], [-1.015, 7.911, 6.87]]}}, {"contact_thickness": "5 planes", "contact_strains": [-0.0014, -0.0014], "area_A2": 113.09, "weight": 0.5, "values": {"electron_barrier_eV": 0.643, "hole_barrier_eV": 1.106, "work_function_of_slab_underside_eV": 3.934, "vacuum_level_change_on_adding_sheet_eV": 0.221, "rigid_work_of_separation_J_per_m2": 0.339, "spacing_between_outer_planes_A": 3.14}, "largest_force_eV_per_A": 0.008, "structure_from_learned_potential": {"cell_A": [[0.0, 11.427, 0.0], [-9.896, -5.714, 0.0], [0.0, 0.0, 30.573]], "symbols": ["W", "Se", "Se", "W", "Se", "Se", "W", "Se", "Se", "W", "Se", "Se", "W", "Se", "Se", "W", "Se", "Se", "W", "Se", "Se", "W", "Se", "Se", "W", "Se", "Se", "W", "Se", "Se", "W", "Se", "Se", "W", "Se", "Se", "Mg", "Mg", "Mg", "Mg", "Mg", "Mg", "Mg", "Mg", "Mg", "Mg", "Mg", "Mg", "Mg", "Mg", "Mg", "Mg", "Mg", "Mg", "Mg", "Mg", "Mg", "Mg", "Mg", "Mg", "Mg", "Mg", "Mg", "Mg", "Mg", "Mg", "Mg", "Mg", "Mg", "Mg", "Mg", "Mg", "Mg", "Mg", "Mg", "Mg", "Mg", "Mg", "Mg", "Mg", "Mg", "Mg", "Mg", "Mg", "Mg", "Mg", "Mg", "Mg", "Mg", "Mg", "Mg", "Mg", "Mg", "Mg", "Mg", "Mg", "Mg", "Mg", "Mg", "Mg", "Mg"], "positions_A": [[-14.681, 1.263, 21.888], [-14.682, 3.163, 23.565], [-14.683, 3.176, 20.233], [-11.38, 1.265, 21.892], [-11.386, 3.167, 23.568], [-11.388, 3.171, 20.24], [-13.037, 4.123, 21.895], [-13.03, 6.026, 23.571], [-13.028, 6.034, 20.245], [-14.678, 6.983, 21.896], [-14.673, 8.885, 23.566], [-14.673, 8.883, 20.234], [-9.736, 4.117, 21.897], [-9.729, 6.02, 23.573], [-9.732, 6.019, 20.247], [-11.377, 6.979, 21.898], [-11.376, 8.885, 23.569], [-11.366, 8.881, 20.242], [-13.024, 9.838, 21.892], [-13.03, 11.741, 23.562], [-13.023, 11.741, 20.231], [-6.431, 4.113, 21.892], [-6.427, 6.017, 23.564], [-6.435, 6.012, 20.234], [-8.078, 6.97, 21.896], [-8.077, 8.875, 23.569], [-8.072, 8.874, 20.238], [-9.723, 9.833, 21.895], [-9.731, 11.738, 23.568], [-9.724, 11.733, 20.234], [-6.432, 9.835, 21.894], [-6.43, 11.738, 23.568], [-6.43, 11.745, 20.237], [-8.082, 12.689, 21.896], [-8.081, 14.592, 23.568], [-8.092, 14.587, 20.237], [0.014, 0.037, 17.405], [-0.824, 3.084, 17.407], [-3.052, 0.835, 17.404], [-5.308, -1.344, 17.397], [-7.64, -3.445, 17.403], [-1.53, 6.144, 17.384], [-3.86, 3.926, 17.398], [-6.095, 1.726, 17.386], [-8.405, -0.415, 17.378], [-2.215, 9.208, 17.406], [-4.551, 7.044, 17.377], [-6.846, 4.901, 17.4], [-9.08, 2.67, 17.398], [-1.776, -0.44, 14.814], [-2.538, 2.637, 14.814], [-4.821, 0.44, 14.814], [-7.105, -1.758, 14.814], [-9.389, -3.956, 14.814], [-3.299, 5.714, 14.814], [-5.582, 3.516, 14.814], [-7.866, 1.318, 14.814], [-0.254, 4.835, 14.814], [-4.06, 8.79, 14.814], [-6.344, 6.593, 14.814], [-8.628, 4.395, 14.814], [-1.015, 7.911, 14.814], [0.0, 0.0, 12.22], [-0.761, 3.077, 12.22], [-3.045, 0.879, 12.22], [-5.329, -1.318, 12.22], [-7.612, -3.516, 12.22], [-1.522, 6.153, 12.22], [-3.806, 3.956, 12.22], [-6.09, 1.758, 12.22], [-8.374, -0.44, 12.22], [-2.284, 9.23, 12.22], [-4.568, 7.032, 12.22], [-6.851, 4.835, 12.22], [-9.135, 2.637, 12.22], [-1.776, -0.44, 9.618], [-2.538, 2.637, 9.618], [-4.821, 0.44, 9.618], [-7.105, -1.758, 9.618], [-9.389, -3.956, 9.618], [-3.299, 5.714, 9.618], [-5.582, 3.516, 9.618], [-7.866, 1.318, 9.618], [-0.254, 4.835, 9.618], [-4.06, 8.79, 9.618], [-6.344, 6.593, 9.618], [-8.628, 4.395, 9.618], [-1.015, 7.911, 9.618], [0.0, 0.0, 7.0], [-0.761, 3.077, 7.0], [-3.045, 0.879, 7.0], [-5.329, -1.318, 7.0], [-7.612, -3.516, 7.0], [-1.522, 6.153, 7.0], [-3.806, 3.956, 7.0], [-6.09, 1.758, 7.0], [-8.374, -0.44, 7.0], [-2.284, 9.23, 7.0], [-4.568, 7.032, 7.0], [-6.851, 4.835, 7.0], [-9.135, 2.637, 7.0]]}, "structure_after_dft": {"cell_A": [[0.0, 11.427, 0.0], [-9.896, -5.714, 0.0], [0.0, 0.0, 30.573]], "symbols": ["W", "Se", "Se", "W", "Se", "Se", "W", "Se", "Se", "W", "Se", "Se", "W", "Se", "Se", "W", "Se", "Se", "W", "Se", "Se", "W", "Se", "Se", "W", "Se", "Se", "W", "Se", "Se", "W", "Se", "Se", "W", "Se", "Se", "Mg", "Mg", "Mg", "Mg", "Mg", "Mg", "Mg", "Mg", "Mg", "Mg", "Mg", "Mg", "Mg", "Mg", "Mg", "Mg", "Mg", "Mg", "Mg", "Mg", "Mg", "Mg", "Mg", "Mg", "Mg", "Mg", "Mg", "Mg", "Mg", "Mg", "Mg", "Mg", "Mg", "Mg", "Mg", "Mg", "Mg", "Mg", "Mg", "Mg", "Mg", "Mg", "Mg", "Mg", "Mg", "Mg", "Mg", "Mg", "Mg", "Mg", "Mg", "Mg", "Mg", "Mg", "Mg", "Mg", "Mg", "Mg", "Mg", "Mg", "Mg", "Mg", "Mg", "Mg", "Mg"], "positions_A": [[-14.678, 1.264, 22.129], [-14.677, 3.168, 23.797], [-14.682, 3.176, 20.456], [-11.379, 1.265, 22.133], [-11.384, 3.17, 23.797], [-11.387, 3.171, 20.454], [-13.031, 4.125, 22.13], [-13.026, 6.028, 23.796], [-13.029, 6.035, 20.454], [-14.676, 6.982, 22.135], [-14.674, 8.886, 23.798], [-14.674, 8.884, 20.456], [-9.733, 4.118, 22.132], [-9.729, 6.023, 23.796], [-9.73, 6.019, 20.453], [-11.376, 6.979, 22.13], [-11.375, 8.882, 23.796], [-11.366, 8.883, 20.453], [-13.022, 9.836, 22.13], [-13.028, 11.74, 23.796], [-13.024, 11.741, 20.456], [-6.431, 4.117, 22.133], [-6.428, 6.023, 23.796], [-6.433, 6.017, 20.455], [-8.079, 6.972, 22.131], [-8.077, 8.877, 23.799], [-8.073, 8.878, 20.456], [-9.723, 9.833, 22.134], [-9.731, 11.738, 23.801], [-9.723, 11.737, 20.459], [-6.43, 9.835, 22.136], [-6.428, 11.74, 23.802], [-6.431, 11.744, 20.46], [-8.08, 12.691, 22.14], [-8.082, 14.597, 23.8], [-8.086, 14.588, 20.457], [0.013, 0.024, 17.382], [-0.805, 3.082, 17.36], [-3.053, 0.841, 17.372], [-5.317, -1.34, 17.299], [-7.627, -3.475, 17.319], [-1.526, 6.144, 17.283], [-3.84, 3.935, 17.297], [-6.094, 1.738, 17.291], [-8.388, -0.429, 17.287], [-2.239, 9.208, 17.341], [-4.557, 7.033, 17.265], [-6.846, 4.87, 17.3], [-9.1, 2.652, 17.313], [-1.776, -0.44, 14.688], [-2.538, 2.637, 14.688], [-4.821, 0.44, 14.688], [-7.105, -1.758, 14.688], [-9.389, -3.956, 14.688], [-3.299, 5.714, 14.688], [-5.582, 3.516, 14.688], [-7.866, 1.318, 14.688], [-0.254, 4.835, 14.688], [-4.06, 8.79, 14.688], [-6.344, 6.593, 14.688], [-8.628, 4.395, 14.688], [-1.015, 7.911, 14.688], [0.0, 0.0, 12.081], [-0.761, 3.077, 12.081], [-3.045, 0.879, 12.081], [-5.329, -1.318, 12.081], [-7.612, -3.516, 12.081], [-1.522, 6.153, 12.081], [-3.806, 3.956, 12.081], [-6.09, 1.758, 12.081], [-8.374, -0.44, 12.081], [-2.284, 9.23, 12.081], [-4.568, 7.032, 12.081], [-6.851, 4.835, 12.081], [-9.135, 2.637, 12.081], [-1.776, -0.44, 9.479], [-2.538, 2.637, 9.479], [-4.821, 0.44, 9.479], [-7.105, -1.758, 9.479], [-9.389, -3.956, 9.479], [-3.299, 5.714, 9.479], [-5.582, 3.516, 9.479], [-7.866, 1.318, 9.479], [-0.254, 4.835, 9.479], [-4.06, 8.79, 9.479], [-6.344, 6.593, 9.479], [-8.628, 4.395, 9.479], [-1.015, 7.911, 9.479], [0.0, 0.0, 6.859], [-0.761, 3.077, 6.859], [-3.045, 0.879, 6.859], [-5.329, -1.318, 6.859], [-7.612, -3.516, 6.859], [-1.522, 6.153, 6.859], [-3.806, 3.956, 6.859], [-6.09, 1.758, 6.859], [-8.374, -0.44, 6.859], [-2.284, 9.23, 6.859], [-4.568, 7.032, 6.859], [-6.851, 4.835, 6.859], [-9.135, 2.637, 6.859]]}}], "run_times": ["starting structure from the learned potential PET-MAD, 2 runs (88 to 101 atoms): 40 to 52 s each on 16 vCPUs (AMD EPYC).", "r²SCAN+rVV10 relaxation in our DFT code (88 atoms): 554 s on 16 vCPUs (AMD EPYC).", "r²SCAN+rVV10 single point in our DFT code, 2 runs (88 to 101 atoms): 172 to 177 s each on 60 vCPUs (AMD EPYC).", "r²SCAN+rVV10 single points on the whole and its two parts in our DFT code (88 atoms): 155 s on 16 vCPUs (AMD EPYC).", "r²SCAN+rVV10 relaxation in our DFT code (101 atoms): 262 s on 60 vCPUs (AMD EPYC).", "r²SCAN+rVV10 single points on the whole and its two parts in our DFT code (101 atoms): 83 s on 60 vCPUs (AMD EPYC)."]}